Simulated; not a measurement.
{"formula": "AgAuZn4", "space_group": "F-43m", "property": "optical response and colour of a metal", "method": {"name": "r²SCAN", "program": "dft", "known_error": "In our tests on 21 metals, its reflectance near 633 nm missed the measured one by 4 percentage points in the median, but by 19 to 28 in copper, TiN and AuAl₂, and in an earlier test by 38 in VN."}, "notes": ["The spectrum is that of independent particles, without local fields or spin–orbit coupling. The free electrons' damping isn't calculated, but taken as 0.1 eV. The transitions between bands are smeared by 0.1 eV, and their lifetimes, which would smooth peaks and dips, are left out.", "A reflectance is a flat surface's at normal incidence, and the colour is that of its mirror reflection in daylight. They and ε are means over polarisations. The film is free-standing and has that mean ε, and the sunlight is AM1.5G. The sphere is far smaller than the wavelength, and a value for a range is a mean over photon energy.", "The lowest plasmon is taken as the first energy at which ε₁ rises through zero with an ε₂ under 2, or under 5 if that zero is sharp. The strongest peak of energy loss can lie far higher. Over 8 eV ε₁ often grazes zero, so the plasmon can be many eV wide, and another zero could have counted. Its energy hasn't been tested against measurement."], "structure": {"cell": {"a": 7.094}, "sites": [["Ag", "4a", 0, 0, 0], ["Au", "4c", 0.25, 0.25, 0.25], ["Zn", "16e", 0.625, 0.625, 0.625]], "relaxed_in": "r²SCAN", "starting_structure": "a calculated one from the Alexandria database"}, "values": {"unscreened_plasma_energy_of_free_electrons_eV": 5.98, "lowest_plasmon_eV": 10.19, "interband_onset_eV": null, "reflectance_percent": {"450 nm": 74, "550 nm": 71, "633 nm": 65, "650 nm": 65}, "permittivity_at_633_nm": {"ε1": -3.7, "ε2": 39}, "interband_ε2": {"0.5 eV": 30, "0.75 eV": 40, "1 eV": 41, "1.25 eV": 35, "1.5 eV": 34, "2 eV": 39, "3 eV": 12, "5 eV": 4.1}, "plasmonic_quality_−ε1/ε2_at_633_nm": 0.09, "colour_CIELAB": {"L*": 87, "a*": -2, "b*": -3, "C*": 4}, "sunlight_absorbed_by_an_opaque_piece_percent": 31, "daylight_through_a_10_nm_film_percent": 10, "absorption_of_a_small_sphere_in_water_um2_per_um3": {"400 to 700 nm": 8.7, "700 to 1350 nm": 3.8}, "mean_interband_ε2_from_800_to_2500_nm": 37}, "ground_state": {"method": "r²SCAN", "program": "dft", "energy_above_hull_meV_per_atom": 45, "magnetic_order": "none"}, "notes_on_the_results": {"notes": ["The mean ε₁ first rises through zero at 1.42 eV, but with an ε₂ of 34 that is too damped to count as a plasmon. The lowest zero that is sharp, or has little loss, is the plasmon at 10.19 eV.", "Up to 8 eV, the mean ε₂ of the transitions between bands has local peaks of 46 at 0.9 eV and 39 at 2.0 eV. It is already over 1 at 0.3 eV, the lowest energy that is looked at, so no onset is given. A clear window, in which it stays under 1 just above the plasmon, is looked for only where the plasmon lies under 5 eV.", "The absorption of a small sphere of it in water has no strong, clear peak between 0.5 and 5 eV, but rises to 126 μm² per μm³ by 5 eV. The sphere's plasmon needs ε₁ near −3.5 and a small ε₂."]}, "run_times": {"this_property": ["r²SCAN single point with independent-particle optics (6 atoms, 9×9×9 k-mesh, 72 bands, k·p interpolation between the k-points): 37 s on 4 vCPUs (Intel Xeon)."]}}